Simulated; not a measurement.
{"series": "Permittivity and gap: Ruddlesden–Popper Ba₃Zr₂O₇, as a (001) film under biaxial strain", "what_changes": "the strain", "about": "These values are gathered from the members' own records, and the series may have further members that aren't given here. A pair of members is compared in the methods that have both. The methods disagree on it if two put it in opposite orders, each by more than any stated margin, and it's otherwise too close to tell if one is within that margin. Signs are counted likewise. A percentage is null where the mean size is within the margin. Agreement between methods doesn't show that they're right.", "quantities": [{"quantity": "1000 over the static permittivity normal to the film", "methods_and_checks": ["DFT in VASP at 0 K, in small ordered cells, from structures that the learned potential PET-MAD proposed. Each functional has its own relaxations. A ferroelectric cell's permittivity is that of one frozen domain. So a dopant or strain that makes it more polar can lower it here, and yet raise it at room temperature, by bringing the Curie point nearer. No such permittivity has a check against measurements. Of the checks against measurements that bear on such cells, r²SCAN+rVV10 passed 2 and missed 1, as the members' records say."], "members": [{"member": "−2%", "r²SCAN+rVV10": 37.9, "PBEsol": 36.7, "LDA": 40.0}, {"member": "0%", "note": "Its own record lists a doubt.", "r²SCAN+rVV10": 42.0, "PBEsol": 38.9, "LDA": 41.4}, {"member": "+2%", "note": "Its own record lists a doubt.", "r²SCAN+rVV10": 46.6, "PBEsol": 43.9, "LDA": 46.6}], "agreement": {"margin": 0.5, "all methods": {"on_each_member's_sign": {"agree": 3, "disagree": 0}, "on_each_pair's_order": {"agree": 3, "disagree": 0}}, "PBEsol against r²SCAN+rVV10": {"on_each_member's_sign": {"agree": 3, "disagree": 0}, "on_each_pair's_order": {"agree": 3, "disagree": 0}, "mean_difference": -2.33, "mean_absolute_difference_as_percent_of_the_mean_size": 5.5, "mean_absolute_difference_in_changes_between_members_as_percent_of_their_mean_size": 21.8}, "LDA against r²SCAN+rVV10": {"on_each_member's_sign": {"agree": 3, "disagree": 0}, "on_each_pair's_order": {"agree": 3, "disagree": 0}, "mean_difference": 0.5, "mean_absolute_difference_as_percent_of_the_mean_size": 2.1, "mean_absolute_difference_in_changes_between_members_as_percent_of_their_mean_size": 31.0}}}, {"quantity": "1000 over the mean static permittivity", "methods_and_checks": ["DFT in VASP at 0 K, in small ordered cells, from structures that the learned potential PET-MAD proposed. Each functional has its own relaxations. A ferroelectric cell's permittivity is that of one frozen domain. So a dopant or strain that makes it more polar can lower it here, and yet raise it at room temperature, by bringing the Curie point nearer. No such permittivity has a check against measurements. Of the checks against measurements that bear on such cells, r²SCAN+rVV10 passed 2 and missed 1, as the members' records say."], "members": [{"member": "−2%", "r²SCAN+rVV10": 33.5, "PBEsol": 28.4, "LDA": 30.4}, {"member": "0%", "note": "Its own record lists a doubt.", "r²SCAN+rVV10": 27.6, "PBEsol": 22.8, "LDA": 25.1}, {"member": "+2%", "note": "Its own record lists a doubt.", "r²SCAN+rVV10": 16.3, "PBEsol": 10.8, "LDA": 11.7}], "agreement": {"margin": 0.4, "all methods": {"on_each_member's_sign": {"agree": 3, "disagree": 0}, "on_each_pair's_order": {"agree": 3, "disagree": 0}}, "PBEsol against r²SCAN+rVV10": {"on_each_member's_sign": {"agree": 3, "disagree": 0}, "on_each_pair's_order": {"agree": 3, "disagree": 0}, "mean_difference": -5.13, "mean_absolute_difference_as_percent_of_the_mean_size": 19.9, "mean_absolute_difference_in_changes_between_members_as_percent_of_their_mean_size": 4.1}, "LDA against r²SCAN+rVV10": {"on_each_member's_sign": {"agree": 3, "disagree": 0}, "on_each_pair's_order": {"agree": 3, "disagree": 0}, "mean_difference": -3.4, "mean_absolute_difference_as_percent_of_the_mean_size": 13.2, "mean_absolute_difference_in_changes_between_members_as_percent_of_their_mean_size": 12.2}}}, {"quantity": "the permittivity between fields of ±1 MV/cm normal to the film", "methods_and_checks": ["DFT in VASP at 0 K, in small ordered cells, from structures that the learned potential PET-MAD proposed. Each functional has its own relaxations. For such cells it has no check against measurements."], "members": [{"member": "−2%", "r²SCAN+rVV10": 26.3, "PBEsol": 27.4, "LDA": 25.0}, {"member": "0%", "note": "Its own record lists a doubt.", "r²SCAN+rVV10": 23.8, "PBEsol": 25.7, "LDA": 24.3}, {"member": "+2%", "note": "Its own record lists a doubt.", "r²SCAN+rVV10": 21.4, "PBEsol": 22.8, "LDA": 21.4}], "agreement": {"margin": 0.8, "all methods": {"on_each_member's_sign": {"agree": 3, "disagree": 0}, "on_each_pair's_order": {"agree": 2, "disagree": 0, "too_close_to_tell": 1}}, "PBEsol against r²SCAN+rVV10": {"on_each_member's_sign": {"agree": 3, "disagree": 0}, "on_each_pair's_order": {"agree": 3, "disagree": 0}, "mean_difference": 1.47, "mean_absolute_difference_as_percent_of_the_mean_size": 6.2, "mean_absolute_difference_in_changes_between_members_as_percent_of_their_mean_size": 16.3}, "LDA against r²SCAN+rVV10": {"on_each_member's_sign": {"agree": 3, "disagree": 0}, "on_each_pair's_order": {"agree": 2, "disagree": 0, "too_close_to_tell": 1}, "mean_difference": -0.267, "mean_absolute_difference_as_percent_of_the_mean_size": 2.5, "mean_absolute_difference_in_changes_between_members_as_percent_of_their_mean_size": 36.7}}}, {"quantity": "the gap, in eV", "methods_and_checks": ["DFT in VASP at 0 K, in small ordered cells, from structures that the learned potential PET-MAD proposed. Each functional has its own relaxations, but for the hybrids and any G₀W₀, which are on the r²SCAN+rVV10 structures. Of the checks against measurements that bear on such cells, HSE06 passed 1 and missed none, as the members' records say."], "members": [{"member": "−2%", "r²SCAN+rVV10": 3.99, "PBEsol": 3.49, "LDA": 3.5, "HSE06": 5.01, "dielectric-dependent hybrid": 5.42}, {"member": "0%", "note": "Its own record lists a doubt.", "r²SCAN+rVV10": 3.72, "PBEsol": 3.18, "LDA": 3.18, "HSE06": 4.72, "dielectric-dependent hybrid": 5.13}, {"member": "+2%", "note": "Its own record lists a doubt.", "r²SCAN+rVV10": 3.55, "PBEsol": 3.02, "LDA": 3.02, "HSE06": 4.56, "dielectric-dependent hybrid": 4.97}], "agreement": {"margin": 0.02, "all methods": {"on_each_member's_sign": {"agree": 3, "disagree": 0}, "on_each_pair's_order": {"agree": 3, "disagree": 0}}, "PBEsol against r²SCAN+rVV10": {"on_each_member's_sign": {"agree": 3, "disagree": 0}, "on_each_pair's_order": {"agree": 3, "disagree": 0}, "mean_difference": -0.523, "mean_absolute_difference_as_percent_of_the_mean_size": 13.9, "mean_absolute_difference_in_changes_between_members_as_percent_of_their_mean_size": 9.1}, "LDA against r²SCAN+rVV10": {"on_each_member's_sign": {"agree": 3, "disagree": 0}, "on_each_pair's_order": {"agree": 3, "disagree": 0}, "mean_difference": -0.52, "mean_absolute_difference_as_percent_of_the_mean_size": 13.9, "mean_absolute_difference_in_changes_between_members_as_percent_of_their_mean_size": 11.4}, "HSE06 against r²SCAN+rVV10": {"on_each_member's_sign": {"agree": 3, "disagree": 0}, "on_each_pair's_order": {"agree": 3, "disagree": 0}, "mean_difference": 1.01, "mean_absolute_difference_as_percent_of_the_mean_size": 26.9, "mean_absolute_difference_in_changes_between_members_as_percent_of_their_mean_size": 4.5}, "dielectric-dependent hybrid against r²SCAN+rVV10": {"on_each_member's_sign": {"agree": 3, "disagree": 0}, "on_each_pair's_order": {"agree": 3, "disagree": 0}, "mean_difference": 1.42, "mean_absolute_difference_as_percent_of_the_mean_size": 37.8, "mean_absolute_difference_in_changes_between_members_as_percent_of_their_mean_size": 4.5}}}]}